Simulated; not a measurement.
{"formula": "CdCoPuO6", "space_group": "P-31c", "property": "electric field gradients and quadrupole couplings", "method": {"name": "r²SCAN+U (U = 2.3 eV on Co and 1 eV on Pu)", "program": "dft", "known_error": "In our tests on 74 crystals, none a known magnet or with a U, 83 quadrupole couplings lay typically 10% from the measured ones, but small ones can be far off, and in four salts with nearly degenerate d orbitals Fe's Mössbauer splittings were mostly 1.6 to 3 times too large."}, "notes": ["The gradients are for atoms at rest. Vzz is the tensor's principal value of largest size. A coupling is the size of eQVzz/h, for the isotope's tabulated quadrupole moment Q (Stone, IAEA, INDC(NDS)-0833, 2021).", "Spin–orbit coupling is left out, which can move the gradients at and beside Pu. In our tests it moved some heavy elements' by next to nothing, and Bi's in Bi₂Se₃ by over half.", "The gradients are those of the magnetic state, whose order, uneven filling of the orbitals or slight distortion can give a site a gradient or an asymmetry that the structure's symmetry forbids. Where it makes a site's atoms differ, the largest is given. An NQR line leaves out the hyperfine field of that order, which would split it.", "The remaining notes are on the crystal's structure and ground state.", "With spin–orbit coupling a gap in r²SCAN+U is usually too narrow, so it needn't be nearer the real one than the gap without.", "r²SCAN+U can choose the wrong magnetic order, or give one to a crystal that really has none."], "caution": "The crystal's structure or ground state is in some doubt; see the notes after the results.", "values": {"sites": {"Cd": {"Vzz_1e21_V_per_m2": -3.14, "asymmetry": 0.0}, "Co": {"Vzz_1e21_V_per_m2": -2.12, "asymmetry": 0.0, "Vzz_axis": "along c", "isotope": "59Co", "quadrupole_coupling_size_MHz": 21.5, "highest_NQR_line_MHz": 4.61}, "Pu": {"Vzz_1e21_V_per_m2": null}, "O": {"Vzz_1e21_V_per_m2": -7.38, "asymmetry": 0.4, "isotope": "17O", "quadrupole_coupling_size_MHz": 4.57, "highest_NQR_line_MHz": 1.33}}}, "structure": {"cell": {"a": 5.094, "c": 9.814}, "sites": [["Cd", "2b", 0, 0, 0], ["Co", "2c", "1/3", "2/3", 0.25], ["Pu", "2d", "2/3", "1/3", 0.25], ["O", "12i", 0.0144, 0.3652, 0.1409]], "relaxed_in": "r²SCAN+U (U = 2.3 eV on Co and 1 eV on Pu)", "starting_structure": "a calculated one from the Alexandria database"}, "ground_state": {"method": "r²SCAN+U", "program": "dft", "energy_above_hull_meV_per_atom": 122, "magnetic_order": "antiferromagnetic", "kind_of_order_is_decided_in_this_method": false}, "notes_on_the_results": {"notes": ["In 10²¹ V/m², Vzz comes out as +20.1 (asymmetry 0.00) at Pu. That isn't given as a value, since the f shell may be partly filled, and this calculation can't be relied on for which of its orbitals are filled.", "By Löwdin's projections, Co's d orbitals hold 7.27 electrons, and dxy + dx²−y² − (dxz + dyz)/2 − dz² is −0.05, with z along the axis of Vzz. These counts move charge from anions to cations, so they compare only between sites with like neighbours, and to about 0.03 electron. A positive imbalance makes Vzz more positive, but uneven p orbitals, which aren't counted, often outweigh it.", "The remaining notes are on the crystal's structure and ground state.", "The ground state's moments on plutonium are the spins alone, without the orbital moments that spin–orbit coupling brings. The real moments on plutonium, and their order, may be quite different, or they may vanish.", "The magnetic order is undecided, since the lowest states are too close to rank with confidence.", "The gap depends on the order: in r²SCAN+U and on the same k-points, another state, with a net moment of 1.0 μB per formula unit, has a gap that is 0.06 eV narrower.", "The electrons with a U may settle in several states, and this is the lowest that a search found in this cell."]}, "run_times": {"this_property": ["r²SCAN+U single point with electric field gradients (18 atoms, 256 k-points, spin-polarised): 68 s on 16 vCPUs (Intel Xeon).", "r²SCAN+U single point (18 atoms, 256 k-points, spin-polarised): 42 s on 16 vCPUs (AMD EPYC).", "Together these used 29 vCPU-minutes."]}}